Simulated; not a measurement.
{"material": "BiScO₃/YLuO₃ on KTaO₃(001)", "family": "junctions of perovskite oxides", "design": {"substrate": "KTaO3", "face": "001", "first": "BiScO3", "second": "YLuO3"}, "junction": "BiScO₃/YLuO₃ on KTaO₃(001)", "structure": "perovskite", "substrate": "KTaO₃", "face": "(001)", "method": {"program": "dft", "version": "0.2.0 for most permittivities and relaxations of superlattices", "settings": "PAW at 520 eV. Each layer is relaxed in r²SCAN as a strained bulk crystal. Its band edges are those of a dielectric-dependent hybrid, which is PBE0 with its share of exact exchange set once to the inverse of the layer's electronic permittivity in r²SCAN. r²SCAN adds the shifts from a finer k-mesh and from spin–orbit coupling. The potentials at the atoms of an r²SCAN superlattice line up the two layers, whose middles are held while the interfaces relax, and the barriers are the mean of its two interfaces'."}, "check_against_measurements": {"summary": "The barrier for holes was compared with five measured junctions (Schafranek et al., 2011; Treske et al., 2015; Baniecki et al., 2017; Kim et al., 2019; Hoffmann et al., 2026), which are too few for a verdict. Two of the five are photoemission values that their authors think 0.3 and 0.4 eV too small, and two more junctions were left out since laboratories disagree. Its mean error was 0.58 eV in a value, more than the measured values' mean size of 0.34 eV, and 0.43 eV in a change between two junctions, which beats predicting no change (0.73 eV) only through one of the five. Two barriers calculated as 1.1 eV were measured as 0.16 and 0.30 eV, and one calculated as −0.54 eV as 0.15 eV. HSE06, which hadn't been chosen beforehand, did better on the same five, with 0.37 eV in a value and 0.16 eV in a change. The barrier for electrons did worse than predicting no change, with a mean error of 1.2 eV on six junctions, whose values were derived from valence offsets and gaps, or from tunnelling fits that their authors call underestimates (Kim et al., 2017 and 2019; Cho et al., 2021). Alloys and the gaps are unchecked.", "properties": {"barrier for holes": {"bar": "missed, with too few cases, an error in a change of 0.43 eV, against a bar of 0.35 and 0.73 for predicting no change, and an error in a value of 0.58 eV, against a bar of 0.17", "least_change_taken_as_resolved": "0.75 eV"}}, "failed": {"barrier for electrons": "an error in a change of 0.83 eV, against a bar of 0.13 and 0.27 for predicting no change"}}, "warnings": "An alloy is one small ordered cell, the interfaces are undoped, and the atoms don't vibrate. Whether a layer could be grown, or would relax its strain, separate or take another structure, is untested. Each bulk layer keeps a centre of inversion, so a ferroelectric is calculated unpolarised. The superlattice's free planes can polarise. In five junctions with a titanate, barring their moves in the plane changed the r²SCAN line-up by up to 0.05 eV. Relaxed in the DFT code's r²SCAN, eleven alloys' lattice constants lay from 0.1% below to 0.8% above the interpolated ones, so an alloy's strains can be out by that much. Two B cations in equal amounts are in rock-salt order, whose gap may be far from a random alloy's. The layers share an AO plane at one interface and a BO₂ plane at the other, and the barriers are the mean of the two. Those planes leave no charge even where the cations' valences differ, so any electron gas is left out.", "definitions": "The barrier for electrons is the second layer's conduction edge less the first's, and that for holes is the first's valence edge less the second's. Of the four methods, the last is the result, and the only one that the check against measurements speaks of. The substrate only sets the lattice in the plane. Strain is positive under tension, against a lattice that in an alloy is interpolated linearly between calculated ones.", "barriers_from_the_first_layer_into_the_second_eV": {"r²SCAN": {"electrons": 1.697, "holes": -0.315}, "HSE06": {"electrons": 1.687, "holes": 0.292}, "dielectric-dependent hybrid": {"electrons": 1.903, "holes": 0.623}, "that hybrid with spin–orbit coupling": {"electrons": 2.423, "holes": 0.396}}, "calculated_alignment": "straddling (type I)", "layers": [{"material": "BiScO₃", "is_an_ordered_model_of_an_alloy": false, "strains_along_the_cell_vectors_in_the_plane_percent": [-0.95, -0.95], "principal_strains_in_the_plane_percent": [-0.95, -0.95], "strain_along_the_growth_percent": 0.68, "mean_bonds_A": {"Sc–O": 2.112}, "mean_B_O_B_angles_degrees": {"in the plane": 143.4, "across the plane": 143.9}, "electronic_permittivity_r2scan": 6.05, "share_of_exact_exchange": 0.165, "orbitals_of_the_edges_r2scan": {"valence": {"O 2p": 0.784, "Sc 4s": 0.006, "Sc 3d": 0.022, "Bi 6s": 0.16, "Bi 6p": 0.022}, "conduction": {"O 2s": 0.132, "O 2p": 0.114, "Sc 3s": 0.006, "Sc 4s": 0.012, "Sc 3d": 0.218, "Bi 6p": 0.517}}, "gap_eV": {"r²SCAN": 3.278, "HSE06": 3.916, "dielectric-dependent hybrid": 4.018, "that hybrid with spin–orbit coupling": 3.525}, "structure_before_relaxing_A": {"symbols": ["O", "O", "O", "O", "O", "O", "O", "O", "O", "O", "O", "O", "Sc", "Sc", "Sc", "Sc", "Bi", "Bi", "Bi", "Bi"], "cell": [[5.643, 0.0, 0.0], [0.0, 5.643, 0.0], [0.0, 0.0, 8.103172]], "positions": [[1.269675, 1.551825, -0.202574], [4.091175, 1.269675, 0.202574], [1.551825, 4.373325, -0.202574], [4.373325, 4.091175, 0.202574], [0.282158, 0.0, 2.025793], [2.539342, 2.8215, 2.025793], [1.269675, 1.551825, 4.25416], [4.091175, 1.269675, 3.849012], [1.551825, 4.373325, 4.25416], [4.373325, 4.091175, 3.849012], [-0.282158, 0.0, 6.077379], [3.103658, 2.8215, 6.077379], [0.0, 0.0, 0.0], [2.8215, 2.8215, 0.0], [0.0, 0.0, 4.051586], [2.8215, 2.8215, 4.051586], [2.8215, 0.0, 2.025793], [0.0, 2.8215, 2.025793], [2.8215, 0.0, 6.077379], [0.0, 2.8215, 6.077379]]}, "structure_after_relaxing_A": {"symbols": ["O", "O", "O", "O", "O", "O", "O", "O", "O", "O", "O", "O", "Sc", "Sc", "Sc", "Sc", "Bi", "Bi", "Bi", "Bi"], "cell": [[5.643, 0.0, 0.0], [0.0, 5.643, 0.0], [0.0, 0.0, 8.112075]], "positions": [[1.060788, 1.740361, 7.659018], [3.882288, 1.081139, 0.453057], [1.760712, 4.561861, 7.659018], [4.582212, 3.902639, 0.453057], [0.638823, 0.16853, 2.028019], [2.182677, 2.99003, 2.028019], [1.060788, 1.740361, 4.509095], [3.882288, 1.081139, 3.60298], [1.760712, 4.561861, 4.509095], [4.582212, 3.902639, 3.60298], [5.004177, -0.16853, 6.084056], [3.460323, 2.65297, 6.084056], [0.0, 0.0, -0.0], [2.8215, 2.8215, -0.0], [-0.0, 0.0, 4.056038], [2.8215, 2.8215, 4.056038], [2.870314, -0.202668, 2.028019], [-0.048814, 2.618832, 2.028019], [2.772686, 0.202668, 6.084056], [0.048814, 3.024168, 6.084056]]}}, {"material": "YLuO₃", "is_an_ordered_model_of_an_alloy": false, "strains_along_the_cell_vectors_in_the_plane_percent": [-1.93, -1.93], "principal_strains_in_the_plane_percent": [-1.93, -1.93], "strain_along_the_growth_percent": 3.09, "mean_bonds_A": {"Lu–O": 2.201}, "warning": "The spin–orbit shift of a valence edge with Lu 4f in it is r²SCAN's, and is too large. In LaLuO₃ the DFT code gives 0.21 eV in r²SCAN, and 0.04 eV in the hybrid itself.", "mean_B_O_B_angles_degrees": {"in the plane": 135.5, "across the plane": 132.5}, "electronic_permittivity_r2scan": 4.13, "share_of_exact_exchange": 0.242, "orbitals_of_the_edges_r2scan": {"valence": {"O 2p": 0.689, "Lu 5p": 0.01, "Lu 4f": 0.299}, "conduction": {"O 2s": 0.191, "O 2p": 0.056, "Lu 5s": 0.011, "Lu 6s": 0.156, "Lu 5d": 0.072, "Y 4s": 0.01, "Y 5s": 0.306, "Y 4d": 0.199}}, "gap_eV": {"r²SCAN": 4.66, "HSE06": 5.895, "dielectric-dependent hybrid": 6.544, "that hybrid with spin–orbit coupling": 6.344}, "structure_before_relaxing_A": {"symbols": ["O", "O", "O", "O", "O", "O", "O", "O", "O", "O", "O", "O", "Lu", "Lu", "Lu", "Lu", "Y", "Y", "Y", "Y"], "cell": [[5.643, 0.0, 0.0], [0.0, 5.643, 0.0], [0.0, 0.0, 8.23266]], "positions": [[1.269675, 1.551825, -0.205826], [4.091175, 1.269675, 0.205826], [1.551825, 4.373325, -0.205826], [4.373325, 4.091175, 0.205826], [0.282137, 0.0, 2.058165], [2.539363, 2.8215, 2.058165], [1.269675, 1.551825, 4.322156], [4.091175, 1.269675, 3.910504], [1.551825, 4.373325, 4.322156], [4.373325, 4.091175, 3.910504], [-0.282137, 0.0, 6.174495], [3.103637, 2.8215, 6.174495], [0.0, 0.0, 0.0], [2.8215, 2.8215, 0.0], [0.0, 0.0, 4.11633], [2.8215, 2.8215, 4.11633], [2.8215, 0.0, 2.058165], [0.0, 2.8215, 2.058165], [2.8215, 0.0, 6.174495], [0.0, 2.8215, 6.174495]]}, "structure_after_relaxing_A": {"symbols": ["O", "O", "O", "O", "O", "O", "O", "O", "O", "O", "O", "O", "Lu", "Lu", "Lu", "Lu", "Y", "Y", "Y", "Y"], "cell": [[5.643, 0.0, 0.0], [0.0, 5.643, 0.0], [0.0, 0.0, 8.388643]], "positions": [[1.095072, 1.726242, 7.70552], [3.916572, 1.095258, 0.683124], [1.726428, 4.547742, 7.70552], [4.547928, 3.916758, 0.683124], [0.825901, 0.409324, 2.097161], [1.995599, 3.230824, 2.097161], [1.095072, 1.726242, 4.877446], [3.916572, 1.095258, 3.511198], [1.726428, 4.547742, 4.877446], [4.547928, 3.916758, 3.511198], [4.817099, -0.409324, 6.291483], [3.647401, 2.412176, 6.291483], [-0.0, 0.0, 0.0], [2.8215, 2.8215, 0.0], [0.0, 0.0, 4.194322], [2.8215, 2.8215, 4.194322], [2.958009, -0.304201, 2.097161], [-0.136509, 2.517299, 2.097161], [2.684991, 0.304201, 6.291483], [0.136509, 3.125701, 6.291483]]}}], "superlattice": {"thicknesses_A": {"BiScO₃": 22.3, "YLuO₃": 27.3}, "atoms_held": [1, 3, 6, 8, 11, 14, 17, 20, 23, 26, 29, 31, 34, 36, 39, 42, 45, 48, 51, 53, 56, 59, 63, 66, 70, 73, 76, 79, 82, 85, 89, 92, 95, 98, 102, 105, 108, 111, 115, 118], "structure_before_relaxing_A": {"symbols": ["O", "O", "O", "O", "O", "O", "O", "O", "O", "O", "O", "O", "O", "O", "O", "O", "O", "O", "O", "O", "O", "O", "O", "O", "O", "O", "O", "O", "O", "O", "O", "O", "O", "Sc", "Sc", "Sc", "Sc", "Sc", "Sc", "Sc", "Sc", "Sc", "Sc", "Sc", "Bi", "Bi", "Bi", "Bi", "Bi", "Bi", "Bi", "Bi", "Bi", "Bi", "Bi", "O", "O", "O", "O", "O", "O", "O", "O", "O", "O", "O", "O", "O", "O", "O", "O", "O", "O", "O", "O", "O", "O", "O", "O", "O", "O", "O", "O", "O", "O", "O", "O", "O", "O", "O", "O", "O", "O", "O", "Lu", "Lu", "Lu", "Lu", "Lu", "Lu", "Lu", "Lu", "Lu", "Lu", "Lu", "Lu", "Lu", "Y", "Y", "Y", "Y", "Y", "Y", "Y", "Y", "Y", "Y", "Y", "Y", "Y"], "cell": [[5.643, 0.0, 0.0], [0.0, 5.643, 0.0], [0.0, 0.0, 49.571296]], "positions": [[1.060788, 1.740361, 49.118239], [1.060788, 1.740361, 7.659018], [1.060788, 1.740361, 15.771093], [3.882288, 1.081139, 8.565132], [3.882288, 1.081139, 16.677207], [1.760712, 4.561861, 49.118239], [1.760712, 4.561861, 7.659018], [1.760712, 4.561861, 15.771093], [4.582212, 3.902639, 8.565132], [4.582212, 3.902639, 16.677207], [0.638823, 0.16853, 2.028019], [0.638823, 0.16853, 10.140094], [0.638823, 0.16853, 18.252169], [2.182677, 2.99003, 2.028019], [2.182677, 2.99003, 10.140094], [2.182677, 2.99003, 18.252169], [1.060788, 1.740361, 4.509095], [1.060788, 1.740361, 12.62117], [1.060788, 1.740361, 20.733245], [3.882288, 1.081139, 3.60298], [3.882288, 1.081139, 11.715055], [3.882288, 1.081139, 19.82713], [1.760712, 4.561861, 4.509095], [1.760712, 4.561861, 12.62117], [1.760712, 4.561861, 20.733245], [4.582212, 3.902639, 3.60298], [4.582212, 3.902639, 11.715055], [4.582212, 3.902639, 19.82713], [5.004177, 5.47447, 6.084056], [5.004177, 5.47447, 14.196131], [3.460323, 2.65297, 6.084056], [3.460323, 2.65297, 14.196131], [3.460323, 2.65297, 22.308206], [-0.0, -0.0, -0.0], [-0.0, -0.0, 8.112075], [-0.0, -0.0, 16.22415], [2.8215, 2.8215, 8.112075], [2.8215, 2.8215, 16.22415], [-0.0, -0.0, 4.056038], [-0.0, -0.0, 12.168113], [-0.0, -0.0, 20.280188], [2.8215, 2.8215, 4.056038], [2.8215, 2.8215, 12.168113], [2.8215, 2.8215, 20.280188], [2.870314, 5.440332, 2.028019], [2.870314, 5.440332, 10.140094], [2.870314, 5.440332, 18.252169], [5.594186, 2.618832, 2.028019], [5.594186, 2.618832, 10.140094], [5.594186, 2.618832, 18.252169], [2.772686, 0.202668, 6.084056], [2.772686, 0.202668, 14.196131], [0.048814, 3.024168, 6.084056], [0.048814, 3.024168, 14.196131], [0.048814, 3.024168, 22.308206], [1.095072, 1.726242, 23.722244], [1.095072, 1.726242, 32.110887], [1.095072, 1.726242, 40.49953], [3.916572, 1.095258, 25.088491], [3.916572, 1.095258, 33.477134], [3.916572, 1.095258, 41.865777], [3.916572, 1.095258, 0.683124], [1.726428, 4.547742, 23.722244], [1.726428, 4.547742, 32.110887], [1.726428, 4.547742, 40.49953], [4.547928, 3.916758, 25.088491], [4.547928, 3.916758, 33.477134], [4.547928, 3.916758, 41.865777], [4.547928, 3.916758, 0.683124], [0.825901, 0.409324, 26.502528], [0.825901, 0.409324, 34.891171], [0.825901, 0.409324, 43.279814], [1.995599, 3.230824, 26.502528], [1.995599, 3.230824, 34.891171], [1.995599, 3.230824, 43.279814], [1.095072, 1.726242, 29.282813], [1.095072, 1.726242, 37.671456], [1.095072, 1.726242, 46.060099], [3.916572, 1.095258, 27.916565], [3.916572, 1.095258, 36.305208], [3.916572, 1.095258, 44.693851], [1.726428, 4.547742, 29.282813], [1.726428, 4.547742, 37.671456], [1.726428, 4.547742, 46.060099], [4.547928, 3.916758, 27.916565], [4.547928, 3.916758, 36.305208], [4.547928, 3.916758, 44.693851], [4.817099, 5.233676, 22.308207], [4.817099, 5.233676, 30.69685], [4.817099, 5.233676, 39.085493], [4.817099, 5.233676, 47.474136], [3.647401, 2.412176, 30.69685], [3.647401, 2.412176, 39.085493], [3.647401, 2.412176, 47.474136], [-0.0, -0.0, 24.405367], [-0.0, -0.0, 32.79401], [-0.0, -0.0, 41.182653], [2.8215, 2.8215, 24.405367], [2.8215, 2.8215, 32.79401], [2.8215, 2.8215, 41.182653], [2.8215, 2.8215, -0.0], [-0.0, -0.0, 28.599689], [-0.0, -0.0, 36.988332], [-0.0, -0.0, 45.376975], [2.8215, 2.8215, 28.599689], [2.8215, 2.8215, 36.988332], [2.8215, 2.8215, 45.376975], [2.958009, 5.338799, 26.502528], [2.958009, 5.338799, 34.891171], [2.958009, 5.338799, 43.279814], [5.506491, 2.517299, 26.502528], [5.506491, 2.517299, 34.891171], [5.506491, 2.517299, 43.279814], [2.684991, 0.304201, 22.308207], [2.684991, 0.304201, 30.69685], [2.684991, 0.304201, 39.085493], [2.684991, 0.304201, 47.474136], [0.136509, 3.125701, 30.69685], [0.136509, 3.125701, 39.085493], [0.136509, 3.125701, 47.474136]]}, "structure_after_relaxing_A": {"symbols": ["O", "O", "O", "O", "O", "O", "O", "O", "O", "O", "O", "O", "O", "O", "O", "O", "O", "O", "O", "O", "O", "O", "O", "O", "O", "O", "O", "O", "O", "O", "O", "O", "O", "Sc", "Sc", "Sc", "Sc", "Sc", "Sc", "Sc", "Sc", "Sc", "Sc", "Sc", "Bi", "Bi", "Bi", "Bi", "Bi", "Bi", "Bi", "Bi", "Bi", "Bi", "Bi", "O", "O", "O", "O", "O", "O", "O", "O", "O", "O", "O", "O", "O", "O", "O", "O", "O", "O", "O", "O", "O", "O", "O", "O", "O", "O", "O", "O", "O", "O", "O", "O", "O", "O", "O", "O", "O", "O", "O", "Lu", "Lu", "Lu", "Lu", "Lu", "Lu", "Lu", "Lu", "Lu", "Lu", "Lu", "Lu", "Lu", "Y", "Y", "Y", "Y", "Y", "Y", "Y", "Y", "Y", "Y", "Y", "Y", "Y"], "cell": [[5.643, 0.0, 0.0], [0.0, 5.643, 0.0], [0.0, 0.0, 49.571296]], "positions": [[1.109912, 1.628682, 48.93168], [1.060788, 1.740361, 7.659018], [1.055622, 1.741944, 15.785718], [3.882288, 1.081139, 8.565132], [3.88238, 1.078968, 16.686669], [1.647195, 4.50852, 48.906226], [1.760712, 4.561861, 7.659018], [1.757864, 4.557825, 15.764987], [4.582212, 3.902639, 8.565132], [4.600695, 3.884278, 16.654016], [0.642799, 0.163791, 1.996583], [0.638823, 0.16853, 10.140094], [0.630687, 0.173688, 18.260394], [2.179257, 2.959903, 2.042693], [2.182677, 2.99003, 10.140094], [2.18676, 2.969113, 18.2535], [1.070856, 1.722939, 4.517656], [1.060788, 1.740361, 12.62117], [1.132567, 1.677342, 20.7888], [3.858008, 1.05537, 3.612084], [3.882288, 1.081139, 11.715055], [3.846335, 1.042163, 19.867217], [1.756118, 4.550738, 4.511473], [1.760712, 4.561861, 12.62117], [1.78454, 4.572322, 20.747619], [4.607072, 3.878708, 3.614637], [4.582212, 3.902639, 11.715055], [4.617756, 3.855968, 19.831025], [5.006588, 5.4734, 6.07904], [5.004177, 5.47447, 14.196131], [3.462998, 2.648034, 6.085417], [3.460323, 2.65297, 14.196131], [3.51114, 2.498499, 22.283293], [-0.032169, -0.008091, -0.130955], [0.0, 0.0, 8.112075], [-0.00278, -0.00927, 16.225656], [2.8215, 2.8215, 8.112075], [2.825154, 2.825582, 16.223335], [-0.000314, -0.009456, 4.04868], [0.0, 0.0, 12.168113], [-0.017904, -0.032448, 20.333825], [2.831242, 2.820382, 4.065064], [2.8215, 2.8215, 12.168113], [2.837289, 2.858111, 20.278506], [2.841669, 5.457556, 2.04929], [2.870314, 5.440332, 10.140094], [2.847002, 5.463212, 18.276886], [5.635705, 2.606114, 2.037815], [5.594186, 2.618832, 10.140094], [5.604177, 2.594819, 18.212268], [2.771023, 0.204177, 6.083018], [2.772686, 0.202668, 14.196131], [0.054169, 3.023714, 6.080383], [0.048814, 3.024168, 14.196131], [0.051806, 2.978937, 22.230037], [1.119479, 1.764351, 23.698607], [1.095072, 1.726242, 32.110887], [1.097005, 1.724547, 40.496694], [4.059653, 1.185978, 25.086927], [3.916572, 1.095258, 33.477134], [3.927318, 1.108425, 41.870427], [3.796355, 0.901322, 0.374489], [2.031339, 4.776785, 23.91635], [1.726428, 4.547742, 32.110887], [1.722093, 4.546596, 40.496114], [4.593049, 3.944285, 25.085161], [4.547928, 3.916758, 33.477134], [4.533231, 3.930979, 41.872756], [4.780641, 3.770504, 0.358792], [0.87367, 0.428877, 26.503491], [0.825901, 0.409324, 34.891171], [0.840739, 0.420597, 43.290794], [2.005672, 3.242404, 26.491721], [1.995599, 3.230824, 34.891171], [1.975639, 3.24069, 43.282673], [1.101792, 1.72797, 29.277348], [1.095072, 1.726242, 37.671456], [1.099318, 1.71817, 46.115964], [3.937333, 1.118568, 27.882849], [3.916572, 1.095258, 36.305208], [3.945093, 1.12165, 44.680909], [1.704121, 4.532316, 29.307499], [1.726428, 4.547742, 37.671456], [1.725845, 4.543179, 46.10104], [4.532778, 3.944944, 27.891521], [4.547928, 3.916758, 36.305208], [4.518189, 3.944693, 44.688227], [4.933081, 5.498877, 22.293051], [4.813375, 5.237448, 30.691996], [4.817099, 5.233676, 39.085493], [4.839634, 5.254801, 47.488346], [3.649584, 2.414158, 30.689755], [3.647401, 2.412176, 39.085493], [3.632109, 2.42448, 47.441376], [0.094934, -0.031945, 24.421628], [0.0, 0.0, 32.79401], [0.005981, 0.002455, 41.187646], [2.827142, 2.849151, 24.457112], [2.8215, 2.8215, 32.79401], [2.813582, 2.824015, 41.185543], [2.871314, 2.838064, -0.100588], [0.006912, 0.003758, 28.593583], [0.0, 0.0, 36.988332], [0.017971, 0.000718, 45.379978], [2.825071, 2.835089, 28.592185], [2.8215, 2.8215, 36.988332], [2.795333, 2.817933, 45.366488], [3.001831, 5.364472, 26.420268], [2.958009, 5.338799, 34.891171], [2.978578, 5.341682, 43.285846], [5.500451, 2.508792, 26.513514], [5.506491, 2.517299, 34.891171], [5.480652, 2.520663, 43.286096], [2.761882, 0.318405, 22.225989], [2.681996, 0.305834, 30.695105], [2.684991, 0.304201, 39.085493], [2.681618, 0.30274, 47.529284], [0.143923, 3.130068, 30.695346], [0.136509, 3.125701, 39.085493], [0.126744, 3.124947, 47.543611]]}}, "run_times": ["r²SCAN relaxation of a strained layer in the DFT code, 4 runs (20 atoms): 54 to 149 s each on 16 vCPUs (Intel Xeon).", "r²SCAN bands and permittivity of a strained layer in the DFT code, 2 runs (20 atoms): 70 to 164 s each on 16 vCPUs (AMD EPYC, Intel Xeon).", "r²SCAN, HSE06, dielectric-dependent hybrid and spin–orbit levels of a strained layer in the DFT code, 2 runs (20 atoms): 223 to 336 s each on 16 vCPUs (Intel Xeon).", "r²SCAN relaxation of the superlattice (120 atoms): 560 s on 16 vCPUs (AMD EPYC)."]}